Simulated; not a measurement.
{"formula": "CaAg3Cl6", "space_group": "P-1", "property": "band gap", "method": {"name": "HSE06, without phonons or spin–orbit coupling", "program": "dft", "known_error": "We have no test on such magnets, and in our tests on 44 magnetic insulators of 3d metals HSE06 missed the measured gap by 0.7 eV on average."}, "notes": ["Whether the gap is direct is judged in the zone of the magnetic cell, which is twice as large as the crystal's primitive cell and folds its bands.", "The remaining notes are on the crystal's structure and ground state.", "r²SCAN+rVV10 can choose the wrong magnetic order, or give one to a crystal that really has none."], "structure": {"cell": {"a": 6.614, "b": 6.706, "c": 7.067, "alpha": 65.36, "beta": 89.97, "gamma": 62.27}, "sites": [["Ag", "1a", 0, 0, 0], ["Ag", "2i", 0.3097, 0.3938, 0.9355], ["Ca", "1f", 0.5, 0, 0.5], ["Cl", "2i", 0.095, 0.1515, 0.2399], ["Cl", "2i", 0.2438, 0.1491, 0.7689], ["Cl", "2i", 0.3983, 0.4836, 0.2508]], "relaxed_in": "r²SCAN+rVV10", "starting_structure": "a calculated one from the Alexandria database"}, "values": {"band_gap_eV": 0.71, "gap_type": "indirect", "least_direct_gap_eV": 0.8, "sizes_of_the_largest_moments_within_atomic_spheres_μB": {"Ag": 0.39, "Cl": 0.12}}, "ground_state": {"method": "r²SCAN+rVV10", "program": "dft", "energy_above_hull_meV_per_atom": 62, "band_gap_eV": 0.15, "magnetic_order": "antiferromagnetic"}, "run_times": {"this_property": ["HSE06 single point with band energies, 7 runs (20 atoms, 18 k-points, spin-polarised): from 47 s (bands at 7 k-points) to 2.6 min (bands at 15 k-points) on 16 vCPUs, summing to 12 min.", "PBEsol+U single point, 2 runs (20 atoms, 8 k-points, spin-polarised): 20 to 22 s each on 4 vCPUs (Intel Xeon).", "PBEsol+U search for the lowest filling of the orbitals (20 atoms, 8 k-points, spin-polarised, light settings): 26 s on 4 vCPUs (Intel Xeon).", "Together these used 3.2 vCPU-hours."]}}